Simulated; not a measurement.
{"formula": "CoRh4Al5", "space_group": "P4/mmm", "property": "magnetic moments under pressure", "method": {"name": "r²SCAN, from cells of slightly less and more volume with the shape and atoms relaxed, at 0 K", "program": "dft", "known_error": "In our tests of r²SCAN on three strongly magnetic metals, the net moment's fall with pressure was within 12% of the measured one in two of them, but three times too small in YFe₂, and in 29 crystals whose d ln m/d ln V was 1 or more, another meta-GGA found no magnetic order in half, and typically differed by a factor of two in the rest."}, "notes": ["The remaining notes are on the crystal's structure and ground state.", "r²SCAN puts the magnetic metals Cr, Fe and Co too low in energy beside many of their compounds, so one that has been made can seem unstable, most of all where that element is among its competing phases.", "r²SCAN can give a metal moments that are too large, or that the real one lacks, and can choose the wrong order."], "caution": "The crystal's structure or ground state is in some doubt; see the notes after the results.", "values": {"log_moment_slope_with_log_volume": 3.0, "hydrostatic_bulk_modulus_GPa": 207}, "structure": {"cell": {"a": 2.959, "c": 14.687}, "sites": [["Co", "1a", 0, 0, 0], ["Rh", "2g", 0, 0, 0.1951], ["Rh", "2g", 0, 0, 0.3984], ["Al", "1d", 0.5, 0.5, 0.5], ["Al", "2h", 0.5, 0.5, 0.0915], ["Al", "2h", 0.5, 0.5, 0.2956]], "relaxed_in": "r²SCAN", "starting_structure": "a calculated one from the Alexandria database"}, "ground_state": {"method": "r²SCAN", "program": "dft", "energy_above_hull_meV_per_atom": 2, "magnetic_order": "ferromagnetic", "kind_of_order_is_decided_in_this_method": false}, "notes_on_the_results": {"notes": ["With 2% less and more volume (steps of 0.02 in ln V), and the shape and atoms relaxed, in the same magnetic order, the pressure changes by +4.33 and −3.95 GPa, which is a bulk modulus of 207 GPa. Each 1% of volume changes a by 0.34% and c by 0.32%.", "The integral of the spin density's size, which is 0.10 μB per atom, changes by −5.53% when squeezed and by +6.47% when stretched, so d ln m/d ln V is 3.00. The net moment changes by −0.026 and +0.034 μB per formula unit.", "The remaining notes are on the crystal's structure and ground state.", "The magnetic order is undecided, since the lowest states are too close to rank with confidence."]}, "run_times": {"this_property": ["r²SCAN relaxation in a fixed cell, 7 runs (10 atoms, 676 k-points, spin-polarised): from 13 s to 24 s (both of those: 2 steps) on 16 vCPUs, summing to 2.2 min."]}}